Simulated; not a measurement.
{"material": "amorphous Sb₅₀Ge₁₇Se₃₃", "family": "infrared chalcogenide glasses", "design": {"base": "Sb", "second": "Ge", "second_percent": 17, "third": "Se", "third_percent": 33, "fourth": null, "fourth_percent": 0}, "nominal_atomic_percent": {"Ge": 17.0, "Sb": 50.0, "Se": 33.0}, "method": "One cell of this glass, which learned potentials quenched from the melt and DFT then relaxed. One cell's values scatter about the glass's. The melts were cooled under a load, which was chosen to bring six trial glasses near their measured densities. So fast a quench leaves more disorder than a real glass has, and the composition may really crystallise or unmix. The cells were relaxed in r²SCAN+rVV10 at one k-point, without spin, first by VASP and then more tightly by our DFT code, which moved this cell's atoms by up to 0.71 Å. The density, the neighbours, the spectrum and HSE06's levels are our DFT code's, of the cells as it left them. The moduli, the formation energy and any dielectric constant are VASP's, of the cells as VASP had left them. A cell counts as relaxed if no force is over 0.15 eV/Å. A learned potential proposes how the ions follow a strain or a field, and directions in which it slides are pinned. That can leave one cell's modulus a fifth too high. The moduli are Voigt's averages, an upper bound. Neighbours are counted within 0.4 Å of the sum of their covalent radii but not across four-membered rings, and their means are over the atoms. The mean bond length averages each kind of bond's median. The formation energy is from the elements' crystals and molecules, whose runs had their own cutoff and k-meshes, with no correction. The electrons' responses are plain r²SCAN's. The spectrum is our DFT code's, of independent electrons on a 2×2×2 mesh, with the empty bands raised by HSE06's shift. Tauc's line is fitted where α is 100,000 to 400,000 per cm. The index is at 1550 nm, from that spectrum alone. The index leaves out the defects' absorption, below the Tauc gap or under 0.25 eV in r²SCAN. A nearly gapless cell's index can be a fifth from the others'. In plain r²SCAN this cell's gap is 0.69 eV at Γ, but 0.38 eV on the spectrum's mesh, so a gap at Γ overstates its band gap.", "check_against_measurements": {"summary": "Against measurements on chalcogenide films and glasses, this method's mean error, and its root-mean-square error in a change, were: density 3% low and 4% (32 cases, and 1 with no value); Young's modulus 14% low and 20% (32 cases); index 7% high and 11% (18 cases); dielectric constant κ 4% high and 24% (8 cases, and 2 with no value); Tauc gap 22% low and 29% (27 cases). Over amorphous materials of all sorts, they were 1% high and 2% for 50 bond lengths, and 1% high and 13% for 53 coordination numbers. Between like materials the Tauc gap did no better than predicting no change. There were too few cases to judge dielectric constant κ. No formation energy or thermal conductivity was compared. The check didn't have our DFT code's relaxation, spectra and levels, so the errors with those are untested.", "properties": {"density": {"bar": "met", "least_change_taken_as_resolved": "10%"}, "Young's modulus": {"bar": "missed, with an error in a change of 20%, against a bar of 13% and 44% for predicting no change", "least_change_taken_as_resolved": "22%"}, "refractive index": {"bar": "missed, with an error in a change of 11%, against a bar of 3.5% and 22% for predicting no change", "least_change_taken_as_resolved": "13%"}, "mean bond length": {"bar": "missed, with an error in a change of 2.7% among films, against a bar of 2% and 22% for predicting no change", "least_change_taken_as_resolved": "4%"}, "mean coordination number": {"bar": "missed, with an error in a change of 13% (15% among films), against a bar of 10% and 69% for predicting no change", "least_change_taken_as_resolved": "17%"}}, "failed": {"Tauc gap, between like materials": "an error in a change of 29%, against a bar of 9% and 24% for predicting no change"}}, "atoms_in_the_cell": {"Ge": 17, "Sb": 50, "Se": 33}, "density_g_per_cm3": 5.499, "youngs_modulus_gpa": null, "mean_coordination": 2.9, "mean_bond_length_angstrom": 2.675, "formation_energy_ev_per_atom": -0.029, "refractive_index": 4.586, "tauc_gap_ev": 0.535, "bulk_modulus_gpa": null, "shear_modulus_gpa": null, "hse06_gap_between_levels_at_gamma_ev": 0.913, "failures": ["It gave no response to a field. As VASP had left it, its Born charges missed their sum rule by over 0.1 e an atom, as a stalled run's can, and it is left out."], "structure_from_the_learned_potential": {"cubic_cell_side_angstrom": 14.301, "positions_angstrom": {"Ge": [[5.131, 3.32, 4.602], [1.072, 9.553, 3.358], [9.722, 3.489, 2.287], [6.0, 0.766, 9.147], [13.864, 8.597, 7.756], [9.756, 4.526, 10.457], [1.652, 8.75, 1.058], [9.897, 1.502, 13.615], [8.518, 0.966, 9.178], [6.835, 9.604, 4.624], [7.417, 4.08, 7.787], [8.823, 10.916, 5.357], [13.082, 14.07, 12.311], [8.572, 11.639, 8.443], [6.635, 11.833, 1.891], [3.681, 5.581, 1.546], [12.269, 2.969, 4.831]], "Sb": [[11.294, 5.569, 13.52], [3.474, 3.54, 6.867], [12.007, 1.923, 11.123], [0.908, 12.308, 6.183], [13.615, 13.266, 2.353], [9.061, 2.164, 6.853], [13.925, 1.756, 8.914], [6.575, 3.623, 13.885], [12.385, 12.34, 8.895], [2.33, 0.943, 6.91], [7.935, 7.985, 14.171], [11.655, 3.44, 7.448], [14.027, 6.581, 6.039], [11.345, 6.245, 7.066], [0.986, 10.663, 11.494], [1.457, 11.23, 14.299], [4.783, 9.753, 12.573], [3.15, 10.582, 6.6], [0.985, 3.202, 2.444], [1.344, 7.483, 11.97], [10.076, 11.599, 3.086], [9.939, 8.1, 3.477], [5.978, 8.069, 10.496], [12.884, 10.596, 6.155], [4.69, 6.676, 5.688], [2.447, 0.193, 12.904], [11.848, 13.189, 4.641], [10.713, 8.017, 0.679], [3.236, 5.283, 11.107], [13.648, 6.013, 10.533], [3.305, 6.771, 8.471], [10.034, 5.475, 4.564], [11.926, 8.187, 9.547], [4.141, 13.423, 8.2], [1.022, 5.034, 8.2], [11.364, 12.265, 13.255], [14.165, 3.349, 12.414], [7.224, 11.09, 11.895], [1.73, 12.148, 3.435], [1.877, 9.305, 8.839], [5.219, 3.347, 9.104], [8.687, 8.65, 11.476], [0.398, 13.388, 10.322], [0.078, 0.989, 14.274], [13.033, 10.893, 0.888], [7.285, 13.788, 13.024], [4.446, 13.959, 5.398], [9.86, 13.145, 10.233], [4.038, 1.935, 0.29], [2.104, 2.295, 10.918]], "Se": [[7.37, 7.822, 3.163], [5.301, 13.117, 0.386], [13.136, 8.997, 3.99], [2.282, 5.314, 3.448], [5.45, 0.491, 11.535], [5.992, 4.921, 1.788], [8.409, 5.939, 8.87], [3.55, 11.43, 11.103], [2.995, 1.521, 2.637], [0.144, 1.992, 4.626], [8.797, 5.347, 12.763], [8.004, 1.95, 1.041], [3.901, 7.877, 1.049], [12.35, 10.271, 11.076], [12.39, 4.953, 3.499], [9.591, 9.735, 7.343], [0.253, 7.107, 0.029], [8.156, 10.643, 0.45], [2.718, 4.207, 14.116], [5.472, 6.043, 12.142], [8.07, 12.881, 6.474], [10.787, 14.037, 0.799], [6.016, 8.663, 6.648], [11.462, 3.233, 0.512], [6.398, 1.391, 5.376], [8.175, 2.662, 10.853], [8.046, 13.265, 3.124], [12.432, 0.258, 7.339], [6.434, 11.143, 9.353], [5.122, 10.719, 3.347], [2.409, 8.543, 5.077], [6.826, 5.005, 5.62], [10.602, 1.628, 3.709]]}}, "structure_relaxed_by_dft": {"cubic_cell_side_angstrom": 14.42, "positions_angstrom": {"Ge": [[5.048, 3.237, 4.556], [1.291, 9.677, 3.382], [9.296, 4.171, 1.334], [6.106, 0.841, 9.364], [14.125, 8.447, 7.786], [9.976, 4.625, 10.056], [1.737, 8.877, 1.071], [9.469, 1.177, 13.963], [8.642, 1.066, 9.289], [7.095, 9.667, 4.715], [7.432, 4.121, 7.637], [8.991, 11.091, 5.44], [13.168, 14.293, 12.45], [8.622, 11.821, 8.522], [6.53, 11.868, 1.975], [3.685, 5.603, 1.65], [12.517, 2.806, 4.898]], "Sb": [[11.695, 6.096, 13.553], [3.494, 3.256, 6.947], [12.038, 2.054, 11.285], [0.816, 12.143, 6.368], [13.793, 13.435, 2.487], [9.082, 2.126, 6.866], [13.688, 2.15, 8.931], [6.952, 3.916, 14.339], [12.448, 12.422, 9.025], [2.334, 0.681, 7.227], [7.934, 8.222, 0.042], [11.595, 3.571, 7.395], [14.275, 6.409, 6.041], [11.459, 6.322, 6.761], [0.984, 10.792, 11.554], [1.473, 11.363, 14.329], [4.937, 9.91, 12.741], [3.164, 10.546, 6.849], [1.09, 3.099, 2.578], [1.106, 7.467, 12.357], [10.144, 11.873, 3.099], [10.411, 8.119, 3.331], [5.924, 7.999, 10.743], [13.044, 10.301, 6.144], [4.752, 6.881, 5.346], [2.509, 0.542, 12.981], [11.898, 13.486, 4.683], [10.735, 8.546, 0.43], [2.969, 5.53, 11.149], [13.283, 6.226, 11.037], [3.641, 6.62, 8.18], [10.281, 5.37, 4.117], [12.022, 8.268, 9.503], [4.316, 13.469, 8.495], [1.323, 4.885, 8.064], [11.493, 12.422, 13.391], [14.194, 3.454, 12.609], [7.348, 11.249, 11.971], [1.731, 12.281, 3.667], [2.085, 8.95, 8.981], [5.34, 3.42, 9.152], [8.69, 8.428, 11.636], [0.326, 13.458, 10.486], [0.074, 1.193, 14.371], [13.213, 11.096, 0.888], [6.989, 13.783, 13.361], [4.472, 13.911, 5.67], [9.951, 13.308, 10.324], [4.197, 1.938, 0.503], [2.047, 2.653, 11.015]], "Se": [[7.813, 7.888, 3.272], [4.981, 13.029, 0.573], [13.444, 9.092, 3.837], [2.341, 5.298, 3.574], [5.623, 0.89, 11.801], [6.005, 5.169, 1.994], [8.433, 6.019, 8.662], [3.563, 11.465, 11.219], [2.946, 1.291, 2.715], [0.318, 1.933, 4.843], [9.373, 5.84, 12.225], [7.987, 1.986, 1.493], [3.915, 7.85, 0.91], [12.261, 10.385, 11.044], [12.647, 4.648, 3.357], [9.66, 9.928, 7.481], [0.229, 7.116, 0.386], [8.167, 10.836, 0.527], [2.784, 4.106, 0.035], [5.293, 5.931, 12.253], [8.045, 13.0, 6.533], [10.859, 14.041, 0.908], [6.169, 8.63, 6.637], [10.973, 3.165, 14.299], [6.282, 1.369, 5.597], [8.413, 2.868, 10.873], [7.971, 13.327, 3.198], [12.642, 0.297, 7.449], [6.53, 11.185, 9.464], [5.236, 10.552, 3.442], [2.416, 8.594, 5.231], [6.772, 4.929, 5.466], [10.96, 1.337, 3.798]]}}, "structure_as_vasp_had_left_it": {"cubic_cell_side_angstrom": 14.44, "positions_angstrom": {"Ge": [[4.952, 3.216, 4.708], [1.237, 9.691, 3.399], [9.196, 3.783, 1.921], [6.123, 0.84, 9.293], [14.0, 8.604, 7.754], [9.986, 4.584, 10.019], [1.765, 8.92, 1.096], [9.78, 1.403, 13.771], [8.669, 1.056, 9.219], [7.031, 9.624, 4.671], [7.443, 4.134, 7.681], [8.92, 11.067, 5.398], [13.197, 14.26, 12.445], [8.618, 11.847, 8.465], [6.655, 11.855, 1.896], [3.624, 5.602, 1.643], [12.526, 2.853, 4.955]], "Sb": [[11.668, 5.744, 13.509], [3.425, 3.464, 7.085], [12.088, 2.023, 11.324], [0.821, 12.257, 6.326], [13.789, 13.497, 2.462], [9.179, 2.216, 6.854], [13.977, 1.713, 9.141], [7.21, 4.225, 0.023], [12.422, 12.393, 8.977], [2.319, 0.834, 7.212], [7.941, 8.148, 0.072], [11.731, 3.488, 7.541], [14.233, 6.474, 6.147], [11.475, 6.279, 6.976], [0.997, 10.703, 11.722], [1.529, 11.448, 0.01], [4.999, 9.871, 12.738], [3.134, 10.584, 6.814], [1.022, 3.114, 2.51], [1.115, 7.597, 12.244], [10.174, 11.863, 3.138], [10.364, 8.18, 3.399], [6.027, 8.015, 10.699], [12.999, 10.475, 6.096], [4.716, 6.768, 5.46], [2.603, 0.435, 12.968], [11.915, 13.544, 4.686], [10.781, 8.216, 0.501], [3.066, 5.523, 11.234], [13.463, 6.222, 10.809], [3.398, 6.725, 8.446], [10.3, 5.504, 4.399], [11.982, 8.307, 9.531], [4.213, 13.563, 8.517], [1.039, 5.014, 8.34], [11.49, 12.457, 13.444], [14.314, 3.413, 12.557], [7.399, 11.205, 11.923], [1.714, 12.312, 3.605], [1.887, 9.16, 8.966], [5.359, 3.423, 9.207], [8.76, 8.457, 11.703], [0.277, 13.469, 10.395], [0.156, 1.121, 14.319], [13.237, 11.118, 0.907], [7.199, 13.806, 13.252], [4.427, 13.982, 5.679], [9.946, 13.31, 10.285], [4.201, 2.046, 0.399], [2.197, 2.55, 10.997]], "Se": [[7.772, 7.815, 3.287], [5.21, 13.053, 0.413], [13.408, 9.115, 3.852], [2.194, 5.331, 3.508], [5.678, 0.797, 11.753], [5.856, 4.956, 2.164], [8.416, 6.047, 8.715], [3.543, 11.319, 11.197], [2.977, 1.381, 2.615], [0.321, 1.981, 4.795], [9.379, 5.724, 12.212], [7.818, 1.824, 1.041], [3.93, 7.851, 0.939], [12.306, 10.439, 11.065], [12.618, 4.769, 3.487], [9.638, 9.926, 7.427], [0.171, 7.343, 0.23], [8.304, 10.744, 0.515], [2.725, 4.183, 14.389], [5.404, 5.975, 12.239], [8.024, 13.011, 6.463], [10.956, 14.247, 0.838], [6.099, 8.628, 6.623], [11.106, 3.359, 0.413], [6.282, 1.366, 5.637], [8.427, 2.827, 10.844], [8.048, 13.383, 3.081], [12.603, 0.282, 7.42], [6.524, 11.258, 9.441], [5.256, 10.611, 3.347], [2.438, 8.612, 5.194], [6.748, 4.916, 5.508], [10.991, 1.389, 3.786]]}}, "notes_on_the_results": {"why_null": "Values of youngs_modulus_gpa, bulk_modulus_gpa and shear_modulus_gpa that aren't known to be sound are left out."}, "run_times": ["melt and quench on a learned NEP in LAMMPS, and an anneal on PET-MAD-S 1.6, 6 runs (100 atoms): 743 to 1,254 s each on 4 vCPUs (AMD EPYC, Intel Xeon).", "r²SCAN+rVV10 relaxation in our DFT code, 6 runs (100 atoms): 69 to 183 s each on 8 vCPUs (AMD EPYC, Intel Xeon).", "r²SCAN optical spectrum and HSE06 levels in our DFT code, 6 runs (100 atoms): 121 to 375 s each on 16 vCPUs (AMD EPYC, Intel Xeon)."]}